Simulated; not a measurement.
{"film": "amorphous In–Ga–Zn oxide (In:Ga:Zn = 1:4:1)", "defect": "an oxygen vacancy", "method": "Plane-wave PAW DFT in VASP 6.6.1, with the potentials In_d, Ga_d_GW, Zn, O and H, at 450 eV, in a periodic amorphous cell of about 72 metal atoms, made self-consistent at the one k-point (¼, ¼, ¼). Each run begins with a rough one in PBEsol, which in a charged cell gives a BRMIX warning, as it starts from neutral atoms. Every run is a single point at a structure that r²SCAN relaxed in our DFT code, in a cell that a learned potential had quenched. A defect's structure is a minimum from a search about one site. It needn't be the lowest there, nor its charge the stable one. The cell has one defect for about 100 O, and a uniform background cancels any charge. Its O are matched to the perfect film's by the least movement, which also names any vacant site, and a distance from the defect is from the nearest of that site and its H. r²SCAN and LAK are meta-GGAs, and HSE06 is a screened hybrid. A hyperfine coupling, as ESR or ENDOR sees it, is between the cell's one unpaired electron and a nucleus, with the atoms at rest, scalar relativity and no spin–orbit coupling. It has an isotropic (Fermi contact) part and a dipolar one, and its principal values include both. The core's polarisation is included for O, and left out for the metals. The nuclear g-factors are 5.586 for ¹H, −0.758 for ¹⁷O, 1.231 for ¹¹⁵In, 1.344 for ⁶⁹Ga and 0.350 for ⁶⁷Zn, from PySCF's table. An atom's spin is that within its own sphere, so the atoms' spins add up to less than one, and H's small sphere holds only about 37% of a neutral H atom's. The spread is the share of the atoms over which the spin lies, by the participation ratio of their spins' sizes. The pattern's standard deviation is that in field of all the ESR lines together, resolved splittings included, from the couplings of all the cell's In, Ga and H, taken as those isotopes, over all directions, at a g of 2 and in a much greater field. It isn't one line's width, and where one nucleus gives most of it, ESR may see separate lines. In, Ga and Zn count as bonded to O within 2.65, 2.35 and 2.5 Å, and to H within 2.45, 2.2 and 2.25, and H to O within 1.3.", "film's_making": "The film is modelled by 8 cubic, periodic and stoichiometric cells of 174 atoms, with no surface and no hydrogen of their own. A learned potential cooled each from a melt, at 10 K/ps from 1,900 to 700 K, at no pressure. r²SCAN relaxed the cells to zero pressure, though a cube keeps a shear stress of about 1 GPa, and aged them: it put a vacancy (neutral, and +2) or a proton at each O, or a hydride beside each metal atom, relaxed, undid that and relaxed again, and kept any form that was over 0.04 eV lower with no O–O or metal–metal bond. A wider search can still find lower ones. A sputtered or ALD film isn't made so, and its structure may differ.", "known_errors": "Such a form is almost never the stable one, and many sites have none. Of about 2,100, 99% lay over the mean of the two neighbouring charges in HSE06, and a neutral H atom by 1.7 to 3.2 eV. In eight small radicals in r²SCAN, each element's largest principal values were on average within 3% of those of PySCF with all electrons. In another, whose spin lies in a p orbital of O, r²SCAN's isotropic part there was 50% too large, and HSE06's 4%. At a Zn with spin in its d shell, the core's term that is left out can exceed the isotropic coupling. In six defects' cells in r²SCAN, four k-points moved the largest isotropic coupling by at most 3%, though in three the gap closed, so a larger cell, which wasn't tried, might not hold the electron so. LAK's and HSE06's values are at r²SCAN's structure, and would differ at their own. No second code has repeated a film.", "lab_check": "Against the largest principal values at ten nuclei, of interstitial Zn in ZnSe, H in CaF₂, muonium in MgO and the radicals ZnH, GaO and InO, HSE06's median miss was 5%, with eight within 30%, which passes our bars of 15% and three quarters. r²SCAN's was 5%, and LAK's 6%. But the only Ga and In among them, in GaO and InO, were 46 and 68% too small in HSE06, 30 and 44% in r²SCAN, and 10 and 12% in LAK. We found no measured coupling of a vacancy, or in a film.", "series": "Hyperfine couplings: oxygen vacancies in amorphous In–Ga–Zn oxide (In:Ga:Zn = 1:4:1)", "cell": {"name": "cell 2, site 112", "atoms_with_no_defect": "In12 Ga48 Zn12 O102", "side_Å": 12.82, "film's_density_g/cm³": 5.53}, "charge": "+1", "metals_about_the_vacant_site_in_the_perfect_film": "Ga3", "atoms_within_4_Å_of_the_defect_or_described_below,_by_their_numbers_in_this_cell,_xyz_in_Å": "the vacant site: 0.00 0.00 0.00; Ga 22: -0.65 -0.66 1.56; Ga 19: 0.92 1.55 -0.94; O 98: -0.68 0.89 -1.84; Ga 53: -1.23 -0.84 -1.58; O 86: -1.33 -1.84 -0.03; O 120: 2.23 0.87 0.25; O 151: 0.32 0.63 2.76; O 128: 0.33 3.03 0.02; O 125: -2.44 -0.26 1.82; Ga 38: 2.91 -0.97 0.11; Zn 61: -0.24 2.40 1.95; O 164: 0.12 -2.07 -2.31; O 123: -3.12 0.12 -0.70; O 104: 2.63 -1.13 -1.70; Zn 62: 2.32 0.91 2.34; O 145: -0.45 -2.22 2.57; O 124: 2.53 -1.10 2.24; O 94: -2.12 2.50 1.45; O 122: 1.70 1.84 -2.58; Ga 12: -3.40 -1.37 0.58; Ga 25: -3.23 1.86 0.18; In 7: -0.55 -3.65 -1.14; Ga 23: -2.17 1.79 -2.70; Ga 41: -0.06 0.83 4.65", "about_this_form": ["In r²SCAN this form's highest filled level lies over the conduction edge or within 0.6 eV of it, so in a larger cell the band may take its electrons."], "electrons": "one more than O²⁻, OH⁻, H⁻ and H₂ need", "energy_over_the_mean_of_the_two_neighbouring_charges'_forms_in_HSE06_in_dft,_which_is_positive_if_this_form_is_never_the_stable_one_eV": 0.6, "spin's_spread": {"r²SCAN": 0.044, "LAK": 0.041, "HSE06": 0.036}, "atom_with_the_most_spin_in_its_sphere": {"r²SCAN": "Ga 22", "LAK": "Ga 22", "HSE06": "Ga 22"}, "nuclei,_which_are_any_H_and_the_atoms_with_the_most_spin_or_contact_density": [{"nucleus": "⁶⁹Ga of atom 22", "neighbours": "O at 1.86, 1.87, 2.00 and 2.09 Å; nearest metal Ga at 3.01 Å", "from_the_defect_Å": 1.81, "in_the_perfect_film": "O at 1.83, 1.84, 1.85 and 1.95 Å; nearest metal Zn at 3.05 Å", "moved_from_there_Å": 0.09, "spin_in_s,_p_and_d": {"r²SCAN": "0.117 0.079 0.003", "LAK": "0.123 0.080 0.002", "HSE06": "0.123 0.081 0.006"}, "isotropic_coupling_MHz": {"r²SCAN": 2323, "LAK": 2457, "HSE06": 2403}, "principal_values_MHz": {"r²SCAN": [2273, 2276, 2419], "LAK": [2400, 2406, 2565], "HSE06": [2351, 2354, 2504]}}, {"nucleus": "¹⁷O of atom 86", "neighbours_(and_how_many_O_each_metal_has)": "Ga at 1.84 Å (5 O), Ga at 2.09 Å (4 O), Ga at 2.21 Å (6 O), In at 2.27 Å (5 O)", "from_the_defect_Å": 2.27, "in_the_perfect_film": "Ga at 1.90 Å (6 O), Ga at 2.00 Å (6 O), In at 2.14 Å (5 O)", "moved_from_there_Å": 0.33, "spin_in_s,_p_and_d": {"r²SCAN": "0.010 0.058 0.000", "LAK": "0.011 0.066 0.000", "HSE06": "0.011 0.057 0.000"}, "isotropic_coupling_MHz": {"r²SCAN": -97, "LAK": -100, "HSE06": -101}, "principal_values_MHz": {"r²SCAN": [-85, -85, -120], "LAK": [-88, -88, -125], "HSE06": [-88, -88, -125]}}, {"nucleus": "¹⁷O of atom 151", "neighbours_(and_how_many_O_each_metal_has)": "Ga at 1.94 Å (5 O), Ga at 2.00 Å (4 O), Zn at 2.02 Å (5 O), Zn at 2.06 Å (5 O)", "from_the_defect_Å": 2.85, "in_the_perfect_film": "Ga at 1.93 Å (5 O), Ga at 1.95 Å (4 O), Zn at 2.03 Å (5 O), Zn at 2.10 Å (5 O)", "moved_from_there_Å": 0.03, "spin_in_s,_p_and_d": {"r²SCAN": "0.012 0.039 0.000", "LAK": "0.012 0.044 0.000", "HSE06": "0.013 0.039 0.000"}, "isotropic_coupling_MHz": {"r²SCAN": -109, "LAK": -111, "HSE06": -117}, "principal_values_MHz": {"r²SCAN": [-101, -101, -125], "LAK": [-103, -103, -127], "HSE06": [-108, -109, -133]}}, {"nucleus": "⁶⁹Ga of atom 41", "neighbours": "O at 1.91, 1.91, 1.94, 1.98 and 2.00 Å; nearest metal Ga at 2.91 Å", "from_the_defect_Å": 4.72, "in_the_perfect_film": "O at 1.90, 1.92, 1.93, 1.99 and 1.99 Å; nearest metal Ga at 2.93 Å", "moved_from_there_Å": 0.02, "spin_in_s,_p_and_d": {"r²SCAN": "0.009 0.005 0.001", "LAK": "0.008 0.005 0.001", "HSE06": "0.008 0.005 0.001"}, "isotropic_coupling_MHz": {"r²SCAN": 173, "LAK": 164, "HSE06": 162}, "principal_values_MHz": {"r²SCAN": [169, 170, 180], "LAK": [160, 161, 172], "HSE06": [158, 158, 169]}}, {"nucleus": "⁶⁹Ga of atom 19", "neighbours": "O at 1.84, 1.85, 1.89 and 1.95 Å; nearest metal Zn at 3.09 Å", "from_the_defect_Å": 2.03, "in_the_perfect_film": "O at 1.86, 1.87, 1.88, 1.95 and 2.29 Å; nearest metal Ga at 3.09 Å", "moved_from_there_Å": 0.2, "spin_in_s,_p_and_d": {"r²SCAN": "0.008 0.004 0.002", "LAK": "0.006 0.002 0.002", "HSE06": "0.008 0.005 0.003"}, "isotropic_coupling_MHz": {"r²SCAN": 157, "LAK": 131, "HSE06": 147}, "principal_values_MHz": {"r²SCAN": [152, 153, 166], "LAK": [126, 127, 140], "HSE06": [141, 142, 157]}}, {"nucleus": "¹¹⁵In of atom 7", "neighbours": "O at 2.05, 2.08, 2.11, 2.19 and 2.27 Å; nearest metal Ga at 2.92 Å", "from_the_defect_Å": 3.87, "in_the_perfect_film": "O at 2.08, 2.08, 2.11, 2.14 and 2.20 Å; nearest metal Ga at 2.96 Å", "moved_from_there_Å": 0.08, "spin_in_s,_p_and_d": {"r²SCAN": "0.007 0.001 0.000", "LAK": "0.006 0.001 0.000", "HSE06": "0.006 0.002 0.000"}, "isotropic_coupling_MHz": {"r²SCAN": 212, "LAK": 171, "HSE06": 182}, "principal_values_MHz": {"r²SCAN": [210, 210, 217], "LAK": [168, 168, 175], "HSE06": [179, 180, 187]}}], "ESR_pattern's_standard_deviation_mT": {"whole": {"r²SCAN": 96.7, "LAK": 100.6, "HSE06": 98.7}, "without_the_nucleus_that_adds_most": {"r²SCAN": 27.3, "LAK": 21.8, "HSE06": 22.9}}, "run_times": ["r²SCAN single point with spin, and hyperfine couplings, in VASP (173 atoms): 2,177 s on 16 vCPUs (AMD EPYC).", "LAK single point with spin, and hyperfine couplings, in VASP (173 atoms): 2,158 s on 16 vCPUs (AMD EPYC).", "HSE06 single point with spin, and hyperfine couplings, in VASP (173 atoms): 5,668 s on 32 vCPUs (AMD EPYC)."]}